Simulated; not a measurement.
{"formula": "Tl2YGaCl6", "space_group": "R-3", "property": "refractive index and optical absorption", "method": {"name": "r²SCAN+rVV10 by independent particles, moved to HSE06's gap, without excitons, local fields, phonons or spin–orbit coupling", "program": "dft", "known_error": "In our tests on 54 crystals with direct gaps over 1.2 eV, it missed the refractive index measured below the gap by 3% on average, while Abbe numbers were about a quarter too high, and absorption near the edge was often only half the measured."}, "notes": ["If p, d or f levels of Tl form a band edge, spin–orbit coupling mixes them, which can brighten a weak or forbidden transition, though not one that parity forbids, and can shrink the spread between polarisations.", "The onsets share the error of HSE06's gap. In our tests on ten halides of Tl or Pb, HSE06 without spin–orbit coupling missed the measured gap by 0.3 eV on average, either way.", "In our tests on five halides of Tl or Pb, HSE06's gap with the coupling was 0.4 to 1.0 eV narrower than the measured one.", "Coordinates of k are in the reciprocal axes of the conventional cell.", "The remaining notes are on the crystal's structure and ground state.", "The gap of a halide in r²SCAN+rVV10 is typically 25 to 35% too narrow, by our tests.", "With spin–orbit coupling a gap in r²SCAN+rVV10 is usually too narrow, so it needn't be nearer the real one than the gap without."], "caution": "Some of these results are doubtful; see the notes after them.", "values": {"refractive_index_at_long_wavelengths": 1.95, "electronic_permittivity": 3.8, "refractive_index_at_589_nm": 2.01, "refractive_index_at_589_nm_by_polarisation": {"across c": 2.02, "along c": 1.98}, "birefringence_at_long_wavelengths": 0.043, "birefringence_at_589_nm": 0.045, "abbe_number": 22, "onset_of_direct_absorption_at_1_per_μm_eV": 4.21, "onset_above_band_gap_eV": 0.55, "onset_of_direct_absorption_at_10_per_μm_eV": 4.47, "direct_absorption_at_589_nm_per_μm": 0, "efficiency_of_an_ideal_solar_cell_0.5_μm_thick_by_direct_absorption_percent": 0.1}, "structure": {"cell": {"a": 7.837, "c": 16.806}, "sites": [["Tl", "6c", 0, 0, 0.2478], ["Y", "3a", 0, 0, 0], ["Ga", "3b", 0, 0, 0.5], ["Cl", "18f", 0.0375, 0.4215, 0.7565]], "relaxed_in": "r²SCAN+rVV10", "starting_structure": "a calculated one from the Alexandria database"}, "ground_state": {"method": "r²SCAN+rVV10", "program": "dft", "energy_above_hull_meV_per_atom": 90, "magnetic_order": "none"}, "notes_on_the_results": {"notes": ["Every transition is moved up by 0.60 eV, which makes the least direct gap 3.66 eV, as in HSE06. That is also its band gap.", "The transition across r²SCAN+rVV10's least direct gap, at the zone-boundary point k = (0, 0, 1.5), is weak: its Kane energy 2|p|²/m is 0.09 eV, as a mean over polarisations (0.00 across c and 0.28 along c). The first transition at that point whose mean Kane energy is 1 eV or more lies 1.17 eV higher.", "Direct absorption that is under 1 per μm, but can still matter in a thick piece, begins at the least direct gap of 3.66 eV.", "Some polarisation reaches 1 per μm at 3.98 eV, and at 4.40 eV all of them do, a spread of 0.41 eV. By axis, it is first reached at 4.40 eV across c and 3.98 eV along c.", "Up to 11 eV, the mean ε₂, smoothed by 0.1 eV, has peaks of 2.2 at 5.0 eV and 8.0 at 6.9 eV.", "Spin–orbit coupling, which is left out, narrows the least direct gap by 0.15 eV, and may move the onsets by as much.", "The remaining notes are on the crystal's structure and ground state.", "The crystal's relaxation moved far from the starting structure.", "The crystal's relaxation began in space group R3 with 10 atoms in the primitive cell, and ended within 0.03 Å of the higher symmetry of space group R-3."]}, "run_times": {"this_property": ["HSE06 single point with band energies (10 atoms, 3×3×3 k-mesh, bands at 4 k-points): 33 s on 16 vCPUs (Intel Xeon).", "r²SCAN+rVV10 single point with independent-particle optics (10 atoms, 4×4×4 k-mesh, 104 bands, k·p interpolation between the k-points): 62 s on 4 vCPUs (Intel Xeon).", "r²SCAN+rVV10 single point with independent-particle optics (10 atoms, 4×4×4 k-mesh, 1 k-point for the optics, 28 empty bands): 40 s on 4 vCPUs (Intel Xeon).", "Together these used 16 vCPU-minutes."]}}